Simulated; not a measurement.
{"step": "H2O2* + Cl* → OOH* + HCl*", "face": "Ir(111)", "about": "Part of a network of reactions for the thermal atomic layer deposition of Ir on itself. The slab was cut from the crystal at rev-vdW-DF2's lattice (a = 3.859 Å), and is 11.1 Å thick, with its lowest 67% of atoms held. In rev-vdW-DF2's tests of this slab with Cl, CO and an adatom, a finer k-mesh than the energies' moved an energy of adsorption by up to 0.02 eV (1.0%), a wider cell (where the site was the same) by 0.05 eV (2.3%), and more held layers by 0.06 eV (2.9%), where the percentages are of those energies' mean size.", "method": "Plane-wave PAW DFT in our DFT code. rev-vdW-DF2 made the structures and vibrations, from starts that learned potentials proposed, and r²SCAN+rVV10, optB88-vdW and RPBE are single points on those structures. optB88-vdW is close kin to rev-vdW-DF2, so their agreement shows little, and RPBE has no dispersion, so it binds large fragments too weakly. A star marks what is adsorbed. Each fragment is alone in its cell on a clean face, where a film that grows is crowded and rough. Energies are electronic, with no zero-point energy unless they say so. The slab is Ir96, with its lowest 64 atoms held, in a cell of 1.03 nm² by 27.5 Å, with a dipole correction. Its k-mesh is 2×2 shifted for structures and 3×3 shifted for energies, which are extrapolated from a Gaussian smearing of 0.2 eV. Each energy had a search for lower electronic states. rev-vdW-DF2's also tested for a magnet, and the other methods have spin only where it found one. Reactants and products are each at their lowest found, and apart, from runs that aren't among those timed here.", "search": "The learned potential PET-MAD began 36 scans and 80 guesses with the bonds half made, and refined the lowest. Another learned potential climbed from 32 copies of the lowest tops.", "known_errors": ["Against 9 binding energies of H, O and small molecules on Ru, Rh and Ir, derived from measurements, the mean absolute error was 0.33 eV (29% of the mean size) in rev-vdW-DF2, 0.49 (43%) in r²SCAN+rVV10, 0.33 (29%) in optB88-vdW and 0.29 (25%) in RPBE. In rev-vdW-DF2, all of them were too strong. RPBE's error is mostly that of NH₃ and two alkanes, which it binds too weakly or not at all. In rev-vdW-DF2, 7 differences between them of over 0.2 eV (0.61 on average) were 25% off, and 100% had the right sign. So rev-vdW-DF2 missed our pass mark (0.2 eV and 25%, with differences under 50% off and 85% right in sign). Trends between faces are barely tested. No measured case had a halogen, a precursor or a large ligand, or was on Mo or a compound.", "A random 162 steps were searched again on PET-MAD alone, about three times as hard and from another seed. In rev-vdW-DF2 its top was over 0.1 eV lower (about 14% of a typical barrier) in 24, and that much higher in 11. Only 10 of the lower ones were converged saddles that lead to the products, and those were at most 0.5 eV lower.", "As a test of the program alone, VASP made r²SCAN+rVV10 single points on the same structures for 1099 steps of smaller fragments without spin. Its barriers differed from our DFT code's by a mean 0.004 eV (0.6% of their mean size), and by at most 0.03."], "outcome": "Its barrier is unknown, which doesn't show that the step is slow. DFT converged no saddle on the lowest proposed path, and gave no sound estimate of its top.", "reaction_energy_eV": {"rev-vdW-DF2": 1.13, "r²SCAN+rVV10": 1.3, "optB88-vdW": 1.04, "RPBE": 0.96, "range": "0.34 eV, 31% of their mean size (0.26 eV without RPBE)", "signs": "agree"}, "run_times": ["a search for a fragment's poses with the learned potential PET-MAD (100 atoms): 318 s on 16 vCPUs (AMD EPYC).", "a search for a step's saddles with the learned potential PET-MAD (101 atoms): 5,967 s on 16 vCPUs (AMD EPYC).", "rev-vdW-DF2 search for a saddle and its ends in our DFT code, with the learned potential PET-MAD choosing the steps (101 atoms): 10,252 s on 16 vCPUs (AMD EPYC).", "rev-vdW-DF2 relaxation of a slab in our DFT code (96 atoms): 58 s on 16 vCPUs (AMD EPYC).", "rev-vdW-DF2 single point on a slab in our DFT code, with a search for lower electronic states, 2 runs (96 atoms): 30 to 457 s each on 16 vCPUs (AMD EPYC).", "r²SCAN+rVV10 single point on a slab in our DFT code, with a search for lower electronic states (96 atoms): 206 s on 16 vCPUs (AMD EPYC).", "optB88-vdW single point on a slab in our DFT code, with a search for lower electronic states (96 atoms): 52 s on 16 vCPUs (AMD EPYC).", "RPBE single point on a slab in our DFT code, with a search for lower electronic states (96 atoms): 39 s on 16 vCPUs (AMD EPYC).", "searches for saddles and their ends with a learned potential, and not DFT (101 atoms): 27 s on one shared H100.", "rev-vdW-DF2 relaxation of a held top in our DFT code, with the learned potential PET-MAD choosing the steps (101 atoms): 248 s on 16 vCPUs (AMD EPYC)."]}